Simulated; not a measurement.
{"formula": "Sb6O5F8", "space_group": "P1", "property": "dielectric response", "method": {"name": "r²SCAN perturbation theory for the field, and r²SCAN+rVV10 finite displacements for the vibrations, at 0 K", "program": "dft", "known_error": "In our tests against measurements, in r²SCAN, electronic permittivities of main-group and closed-shell compounds were typically 4% too high (65 crystals), and static ones from 20 to 40 were 16% off (20, mostly measured at room temperature)."}, "notes": ["The indices and the reflectance, at normal incidence, hold well below the gap and above the vibrations, and the polarisability is by Clausius and Mossotti's relation. A single permittivity is a mean over directions, and the single index and the reflectance follow from the mean electronic permittivity. The principal indices are listed lowest first, and the birefringence is their spread.", "Tensors have x along a and y in the plane of a and b, and a Born tensor is that of the atom at its site's listed position, with a row for each direction of the field. An element's sites are numbered in the structure's order.", "The listed frequencies are harmonic, at Γ and transverse, with each degenerate set given once. Stability away from Γ wasn't calculated.", "The static permittivity is for a cell that keeps its shape, so it leaves out any part from a piezoelectric strain.", "The values leave out spin–orbit coupling.", "The remaining notes are on the crystal's structure and ground state.", "The gap in r²SCAN+rVV10 is typically 20 to 30% too narrow, by our tests."], "caution": "The crystal's structure or ground state is in some doubt; see the notes after the results.", "values": {"static_permittivity": 22.0, "electronic_permittivity": 3.36, "ionic_permittivity": 18.6, "refractive_index": 1.83, "principal_refractive_indices": [1.762, 1.796, 1.936], "birefringence": 0.174, "reflectance_below_the_gap": 0.086, "electronic_polarisability_Å3_per_formula_unit": 33.7, "static_permittivity_tensor": [[50.6, -1.38, -2.04], [-1.38, 6.72, 0.12], [-2.04, 0.12, 8.59]], "electronic_permittivity_tensor": [[3.74, -0.01, -0.05], [-0.01, 3.11, 0.02], [-0.05, 0.02, 3.23]], "born_charges_e": [{"site": "Sb1", "mean": 3.13, "tensor": [[3.6, 0.25, 0.06], [0.17, 2.48, 0.17], [0.03, 0.21, 3.32]]}, {"site": "Sb2", "mean": 3.72, "tensor": [[5.27, -0.09, -0.05], [-0.08, 2.56, -0.25], [-0.07, -0.39, 3.34]]}, {"site": "Sb3", "mean": 3.3, "tensor": [[3.83, 0.04, -0.02], [0, 2.87, -0.28], [-0.07, -0.12, 3.21]]}, {"site": "Sb4", "mean": 3.33, "tensor": [[4.7, -0.11, -0.21], [-0.02, 2.56, 0.48], [-0.02, 0.4, 2.74]]}, {"site": "Sb5", "mean": 4.11, "tensor": [[4.78, 0.1, 0.06], [0.04, 3.35, 0.28], [0.16, -0.14, 4.21]]}, {"site": "Sb6", "mean": 3.6, "tensor": [[3.82, -0.17, 0.09], [-0.03, 3.55, 0.15], [-0.09, 0.34, 3.44]]}, {"site": "O1", "mean": -2.46, "tensor": [[-4.18, -0.17, -0.08], [-0.06, -1.27, 0.25], [-0.06, 0.15, -1.94]]}, {"site": "O2", "mean": -1.99, "tensor": [[-2.28, -1.04, 0.65], [-0.52, -1.5, 0.58], [0.58, 0.99, -2.21]]}, {"site": "O3", "mean": -1.96, "tensor": [[-2.23, 1.08, 0.52], [0.81, -2.11, -0.73], [0.54, -1.03, -1.56]]}, {"site": "O4", "mean": -2.29, "tensor": [[-4.19, 0.02, 0], [0, -1.06, 0.4], [-0.01, 0.63, -1.61]]}, {"site": "O5", "mean": -1.99, "tensor": [[-2.42, 0.73, -0.01], [0.44, -1.59, -0.36], [0.31, -1.06, -1.96]]}, {"site": "F1", "mean": -1.09, "tensor": [[-0.68, 0.07, 0.02], [0.03, -1.65, -0.6], [-0.03, -0.22, -0.93]]}, {"site": "F2", "mean": -1.37, "tensor": [[-1.56, 0.2, -0.47], [0.49, -1.28, 0.58], [-0.43, 0.17, -1.26]]}, {"site": "F3", "mean": -1.57, "tensor": [[-3.35, -0.06, 0.09], [-0.01, -0.6, 0.14], [-0.02, 0.23, -0.76]]}, {"site": "F4", "mean": -1.28, "tensor": [[-0.99, 0.05, -0.01], [-0.01, -1.59, 0.74], [0.02, 0.79, -1.27]]}, {"site": "F5", "mean": -1.45, "tensor": [[-1.48, -0.51, -0.39], [-0.84, -1.67, -0.59], [-0.49, -0.67, -1.21]]}, {"site": "F6", "mean": -1.27, "tensor": [[-0.67, 0.04, -0.05], [0.08, -0.93, -0.96], [0.02, -0.61, -2.2]]}, {"site": "F7", "mean": -1.3, "tensor": [[-1.25, -0.4, -0.47], [-0.59, -1.23, -0.55], [-0.32, -0.3, -1.41]]}, {"site": "F8", "mean": -1.19, "tensor": [[-0.74, -0.05, 0.27], [0.11, -0.88, 0.54], [-0.05, 0.66, -1.95]]}], "infrared_active_frequencies_cm-1": [31, 33, 35, 42, 58, 64, 69, 72, 76, 82, 87, 97, 110, 119, 128, 132, 138, 143, 153, 158, 160, 169, 174, 183, 188, 192, 195, 198, 204, 207, 217, 235, 248, 265, 283, 299, 342, 348, 396, 414, 446, 452, 459, 478, 495, 539, 541, 560, 571, 587, 637, 664, 749, 792], "permittivity_that_each_adds": [3.56, 0.28, 0.39, 1.01, 0.58, 0.16, 0.19, 0.54, 0.18, 0.23, 1.92, 0.15, 0.96, 0.27, 1.64, 0.83, 1.82, 0.05, 0.13, 0.01, 0.16, 0.12, 0.02, 0.1, 0.09, 0.04, 0.09, 0.13, 0.2, 0.81, 0.45, 0.03, 0.04, 0.02, 0.08, 0.05, 0.15, 0.24, 0.09, 0.04, 0.11, 0.08, 0.04, 0.05, 0.1, 0.03, 0.15, 0.03, 0.0, 0.05, 0.03, 0.04, 0.06, 0.04], "other_optical_frequencies_cm-1": [], "highest_polar_longitudinal_frequency_cm-1": 812}, "structure": {"cell": {"a": 4.159, "b": 5.947, "c": 13.111, "alpha": 83.32, "beta": 86.01, "gamma": 87.27}, "sites": [["Sb", "1a", 0, 0, 0], ["Sb", "1a", 0.0395, 1.0532, 0.2966], ["Sb", "1a", 0.4581, 0.4065, 0.8203], ["Sb", "1a", 0.5528, 0.3713, 0.142], ["Sb", "1a", 0.5599, 0.5384, 0.4972], ["Sb", "1a", 0.9662, 0.9947, 0.6958], ["O", "1a", 0.0618, 0.2623, 0.1582], ["O", "1a", 0.1014, 0.2141, 0.8782], ["O", "1a", 0.5921, 0.195, 0.722], ["O", "1a", 0.5546, 0.0978, 0.2433], ["O", "1a", 0.6017, 0.1884, 0.0221], ["F", "1a", 0.0708, 0.7775, 0.2305], ["F", "1a", 0.1358, 0.5195, 0.719], ["F", "1a", 0.0448, 0.5969, 0.4645], ["F", "1a", 0.5324, 0.8489, 0.4355], ["F", "1a", 0.6546, 0.8001, 0.6428], ["F", "1a", 0.588, 0.4421, 0.3608], ["F", "1a", 0.745, 0.8418, 0.9067], ["F", "1a", 1.0288, 0.1523, 0.5576]], "relaxed_in": "r²SCAN+rVV10", "starting_structure": "a calculated one from the Alexandria database"}, "ground_state": {"method": "r²SCAN+rVV10", "program": "dft", "energy_above_hull_meV_per_atom": 56, "magnetic_order": "none"}, "notes_on_the_results": {"notes": ["Of the 18.6 that the ions add to the mean permittivity, 3.56 comes from the vibration at 31 cm⁻¹ (kinetic energy 76% Sb and 22% F), 1.92 from that at 87 cm⁻¹ (73% Sb, 16% F and 11% O) and 1.82 from that at 138 cm⁻¹ (50% F, 29% O and 22% Sb). The polar vibrations' mean frequency, weighted by what each adds and taken over inverse squares, is 56 cm⁻¹.", "The lowest optical vibration's kinetic energy is 76% Sb and 22% F, and the highest one's 93% O.", "The remaining notes are on the crystal's structure and ground state.", "The crystal's relaxation moved far from the starting structure.", "Started from a learned potential's guess instead, DFT relaxes the crystal into another form, with space group P1 and 16.87 Å³ per atom, which is 11 meV per atom lower.", "Another structure of this formula, one from the Materials Project in space group P2_1/c, lies 21 meV per atom below the crystal."]}, "run_times": {"this_property": ["r²SCAN+rVV10 finite-difference Γ-point phonons with their ground state (19 atoms, 32 k-points): 7.7 min on 16 vCPUs (Intel Xeon).", "r²SCAN DFPT permittivity and Born charges with their ground state (19 atoms, 32 k-points, further k-points of its own for the field's response): 23 s on 16 vCPUs (AMD EPYC).", "Together these used 2.2 vCPU-hours."]}}